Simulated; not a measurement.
{"formula": "BaIn4", "space_group": "P-1", "property": "electric field gradients and quadrupole couplings", "method": {"name": "r²SCAN", "program": "dft", "known_error": "In our tests on 74 crystals, 83 quadrupole couplings of various elements lay typically 10% from the measured ones, and within 25% four times in five, though small ones can be far off."}, "notes": ["The gradients are for atoms at rest. Vzz is the tensor's principal value of largest size. A coupling is the size of eQVzz/h, for the isotope's tabulated quadrupole moment Q (Stone, IAEA, INDC(NDS)-0833, 2021). A site's number counts its element's sites in the structure's order.", "Spin–orbit coupling is left out, which can move the gradients at and beside In. In our tests it moved some heavy elements' by next to nothing, and Bi's in Bi₂Se₃ by over half."], "caution": "Some of these results are doubtful; see the notes after them.", "structure": {"cell": {"a": 5.207, "b": 6.721, "c": 9.672, "alpha": 74.15, "beta": 75.08, "gamma": 69.08}, "sites": [["Ba", "2i", 0.1647, 0.3908, 0.2783], ["In", "2i", 0.1634, 0.7885, 0.9362], ["In", "2i", 0.1627, 0.0402, 0.6338], ["In", "2i", 0.4014, 0.2324, 0.9061], ["In", "2i", 0.4275, 0.725, 0.417]], "relaxed_in": "r²SCAN", "starting_structure": "a calculated one from the Alexandria database"}, "values": {"sites": {"Ba": {"Vzz_1e21_V_per_m2": 1.88, "asymmetry": 0.27, "isotope": "137Ba", "quadrupole_coupling_size_MHz": 10.7, "highest_NQR_line_MHz": 5.44}, "In1": {"Vzz_1e21_V_per_m2": 10.4, "asymmetry": 0.58, "Vzz_axis": "at 74° to its shortest bond (to In)", "isotope": "115In", "quadrupole_coupling_size_MHz": 194, "highest_NQR_line_MHz": 31.4}, "In2": {"Vzz_1e21_V_per_m2": -10.2, "asymmetry": 0.6, "Vzz_axis": "at 36° to its shortest bond (to In)", "isotope": "115In", "quadrupole_coupling_size_MHz": 191, "highest_NQR_line_MHz": 30.8}, "In3": {"Vzz_1e21_V_per_m2": 9.16, "asymmetry": 0.54, "Vzz_axis": "at 84° to its shortest bond (to In)", "isotope": "115In", "quadrupole_coupling_size_MHz": 171, "highest_NQR_line_MHz": 27.8}, "In4": {"Vzz_1e21_V_per_m2": -1.39, "asymmetry": 0.9, "Vzz_axis": "towards a neighbouring In", "isotope": "115In", "quadrupole_coupling_size_MHz": 26.0, "highest_NQR_line_MHz": 4.04}}}, "ground_state": {"method": "r²SCAN", "program": "dft", "energy_above_hull_meV_per_atom": 39, "magnetic_order": "none"}, "notes_on_the_results": {"notes": ["By Löwdin's projections, In1's p orbital along the axis of Vzz holds 0.55 electrons, and the two across it 0.68 each on average; In2's p orbital along the axis of Vzz holds 0.74 electrons, and the two across it 0.59 each on average; In3's p orbital along the axis of Vzz holds 0.57 electrons, and the two across it 0.67 each on average. These counts move charge from anions to cations, so they compare only between sites with like neighbours, and to about 0.03 electron. In our tests an imbalance of under 0.2 electron followed the gradient poorly.", "At Ba, a coarser mesh of k-points may change the gradient by up to a quarter, or by 0.04 × 10²¹ V/m² where it is small.", "Where the asymmetry is near 1, Vzz's sign and axis say little.", "The remaining notes are on the crystal's structure and ground state.", "The crystal lies 39 meV per atom above another structure of this formula, one from the Materials Project in space group I4/mmm."]}, "run_times": {"this_property": ["r²SCAN single point with electric field gradients, 2 runs (10 atoms): 46 s (700 k-points) and 99 s (1,428 k-points) on 16 vCPUs (Intel Xeon).", "r²SCAN single point (10 atoms, 350 k-points): 36 s on 16 vCPUs (Intel Xeon).", "Together these used 48 vCPU-minutes."]}}